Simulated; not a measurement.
{"formula": "Au7Al3", "space_group": "P6_3mc", "property": "Bader charges", "method": {"name": "r²SCAN, with Bader's analysis of the density", "program": "our DFT code", "known_error": "In our tests on over 100 crystals, our DFT code's and VASP's mean charges of an element differed by 0.01 e in the median, and by about 0.3 e at most, in perchlorates, where our DFT code's match a calculation with all the electrons."}, "notes": ["Sites are numbered by element in the order of the structure's list, and are given only where an element's atoms differ by 0.05 e or more.", "A Bader charge is not an oxidation state: in a salt it's usually smaller, and in an alloy it also counts how the atoms share the space.", "Our own script averages the atoms' charges, and gives any maximum of the density on a bond between two like atoms of a non-metal or metalloid to those atoms.", "Electrons between the atoms, as in an electride, count as an atom's unless the density has a maximum there.", "The values leave out spin–orbit coupling."], "structure": {"cell": {"a": 8.333, "c": 5.873}, "sites": [["Au", "2b", "1/3", "2/3", 0], ["Au", "6c", 0.1114, 0.8886, 0.3144], ["Au", "6c", 0.4669, 0.5331, 0.362], ["Al", "6c", 0.2058, 0.7942, 0.6925]], "relaxed_in": "r²SCAN", "starting_structure": "a calculated one from the Alexandria database"}, "values": {"mean_charges_e": {"Au": -0.84, "Al": 1.97}, "charges_of_unlike_sites_e": {"Au1": -1.03, "Au2": -0.75, "Au3": -0.87}, "mean_basin_volumes_Å3": {"Au": 22.5, "Al": 6.5}}, "ground_state": {"method": "r²SCAN", "program": "our DFT code", "energy_above_hull_meV_per_atom": 21, "magnetic_order": "none"}, "run_times": {"this_property": ["Our DFT code, r²SCAN single point with Bader charges (20 atoms, 324 k-points): 32 s on 16 vCPUs (Intel Xeon)."]}}